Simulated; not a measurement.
{"subject": "A step of wet etching: the Si–H bond of Si(SiH₃)₂(OH)–H, attacked in water by HF₂⁻, with 3 further water molecules", "context": "The cluster is a free molecule that stands for one site of silicon, with no lattice to hold it. The etchant is met in buffered and dilute HF. Clusters and etchants are crossed systematically, so this needn't be a workable etch, and one step's rate isn't a film's etch rate.", "cluster_smiles": "O[Si:1]([SiH3])([SiH3])[H:2]", "etchant_smiles": "[F-:3].F", "numbered_atoms": "1 is the centre, 2 leaves it, and 3 or an atom like it attacks. Protons on N, O, S and halogens are free to move, so the names are of the starting forms.", "total_charge": -1, "method": {"search": "A learned potential (OrbMol-v2), with a correction for the solvent that we fitted to DFT, searched at random for the complexes, intermediates and saddles, with protons passing directly or by way of the other molecules. It kept only paths on which the named etchant breaks the named bond, though a water may bind the centre too, and which leave the cluster's other bonds whole. So an attack by another of the molecules, on another bond or on a capping group may be faster. Most of that search ran on a quicker network that we taught to copy the potential, which then refined the lowest. All structures are closed shells, so no path by way of radicals, or of the solid's own electrons and holes, was searched.", "structures_and_vibrations": "B3LYP-D4 in PySCF, in a C-PCM continuum of water with SMD's radii (but at least 2 Å for metals), then converged the lowest candidates, followed each saddle downhill to both its ends by relaxations in short steps, and gave the vibrations, by differences of its forces. Its basis is def2-SVP on H to F, and def2-TZVP on heavier atoms without the main groups' f functions, with diffuse functions on N, chalcogens and halogens. Every structure, vibration and energy here is from DFT or beyond. ", "energies": "Final energies are single points by PySCF, in the def2-TZVPD basis with density fitting, in SMD's continuum of water at 25 °C, with SMD18's radii for Br and I and at least 2 Å for each metal. Elements past Kr have def2's scalar-relativistic core potentials, and there is no other relativity, no spin–orbit coupling and no counterpoise correction. The second continuum is C-PCM, with 1.2 times the van der Waals radii (1.32 Å for H, and at least 2.4 Å for metals) and no surface tensions. The values in a vacuum are on the same structures. There most ions with two or more negative charges don't bind their last electrons, which only the basis holds in. CCSD(T) is a composite estimate of its basis limit in a vacuum, with ωB97M-V's solvation energy added: Hartree–Fock in quadruple zeta, MP2's correlation extrapolated from triple and quadruple zeta (both by PySCF), and Psi4's DLPNO-CCSD(T) less its local MP2 in triple zeta, with its normal cut-offs, but for a tight one on pairs and looser ones on triples. The bases are jun-cc-pV(n+d)Z for H, B to F and Al to Cl, cc-pwCVnZ for the d block, and aug-cc-pwCVnZ less its highest diffuse shell for the heavier p block, with core potentials from Cu on. The d block's outer cores and the heavier p block's d shells are correlated, and other cores are frozen. On 14 small reactions of ours, the local approximation was 0.014 eV (0.6% of their mean size) from canonical CCSD(T) on average, and at most 0.04 eV (3%), and bound every complex a little too weakly.", "charges_and_bond_orders": "Charges, Wiberg's bond orders (both in intrinsic atomic orbitals) and frontier levels are ωB97M-V's in SMD. Atoms are numbered by their lines in that point's own structure, and angles are in degrees.", "free_energies": "A free energy adds to each method's energy the zero-point and thermal terms of a rigid rotor and harmonic oscillator, with Grimme's free-rotor entropy for soft modes, at 1 mol/L. Each state is the lowest arrangement that was found for it, with no symmetry number or entropy of conformers, so values are for one bond. Changes of conformer and of hydrogen bonds, the moves of protons away from an intermediate's centre or within the reactants' and products' complexes, and a metal's uptake of water are all taken to be fast.", "barriers_and_rates": "The barrier is the largest rise in free energy along the path, from the separate reactants, their complex, or any intermediate that is reached before that rise's top. B3LYP-D4, with estimated thermal terms, judges which minima off the path are so reached. But where such a minimum seemed deep enough to raise the barrier, and its way in lay within about 30 kJ/mol of that top, ωB97M-V at 25 °C settles it for all methods. Every method's barrier is along the path that is lowest by ωB97M-V, which needn't be its own lowest. Rates are Eyring's, with no tunnelling or recrossing. The continuum is that of pure water at 25 °C at every temperature, which is a rough stand-in for a hot or concentrated bath, and its own entropy is counted in the energy. Bringing molecules together costs a gas's entropy here, so a barrier from the separate reactants probably grows too fast with temperature, by roughly 15 kJ/mol in 100 K, and these rates give no reliable activation energy."}, "known_errors": "These calculations missed their check against measurements, in every method. On 31 measured rates of molecules in water, ωB97M-V's barriers are 13 kJ/mol (17%) off on average, which is over a hundredfold in rate. It orders 49 of 53 clearly different pairs of molecules' rates rightly, but its differences are about as far off as the measured ones are large. Against 19 etch rates of Si, Ge and their compounds, each taken as one site's barrier, it's 27 kJ/mol (30%) off, and orders only 16 of 21 clear pairs rightly, so it doesn't predict selectivities. Its 22 activation energies are 30 kJ/mol (51%) too low on average. No molecule tested an oxidation, fluoride's attack on Si, or any bond of Si or Ge but Si–O, and nothing tested HfO₂, ZrO₂, a low-k film or any III–V compound but AlN. For Si–Si and Si–H bonds, ωB97M-V's barriers are 4 kJ/mol (5%) off on average against five etch rates of silicon, in baths with no oxidant. In our own tests, three new searches in place of the one, with an earlier and less thorough way of following them up, moved 102 barriers by 4 kJ/mol (6%) on average, 13 of them by over 10, and by at most 26. Converging and vibrating the structures again in a triple-zeta basis on every atom moved 21 smaller cases' barriers by 1.2 kJ/mol (1.4%) on average, and by at most 4. The forces leave out the grid's response. Adding it, on a finer grid, moved 34 structures' free energies by 0.3 kJ/mol on average (0.4% of a typical barrier), and by at most 3.", "separate_reactants": {"about": "The zero of every level is the cluster alone at 1 mol/L, and the etchant together with its waters at 1 mol/L, each in the continuum. The etchant's waters are arranged as in a further search, for forms with fewer hydrogen bonds, whose softer vibrations lower the free energy. ", "cluster": {"centre": "Si2", "centre's_charge": 0.7, "centre's_neighbours": [{"atoms": "Si2–H6", "group": "H, which leaves", "length_ang": 1.486, "bond_order": 0.93, "charge": -0.14}, {"atoms": "Si2–O1", "group": "OH", "length_ang": 1.676, "bond_order": 0.74, "charge": -0.91, "hydrogen_bonds_accepted": 0, "angle_from_the_leaving_atom": 104}, {"atoms": "Si2–Si3", "group": "SiH₃", "length_ang": 2.355, "bond_order": 0.96, "charge": 0.35, "angle_from_the_leaving_atom": 110}, {"atoms": "Si2–Si4", "group": "SiH₃", "length_ang": 2.355, "bond_order": 0.96, "charge": 0.35, "angle_from_the_leaving_atom": 109}], "highest_filled_eV": -9.28, "lowest_empty_eV": 0.769}, "etchant_with_its_waters": {"molecules": "HF₂⁻ + 3 H₂O", "highest_filled_eV": -11.33, "imaginary_modes_counted_as_real_per_cm": ["52i"]}}, "mechanism": "associative: the centre takes a new group, and the bond breaks afterwards", "lowest_path_found": [{"point": "the reactants' complex", "molecules": "Si₃H₈O + HF₂⁻ + 3 H₂O", "free_energy_at_25_C_kJ_per_mol": {"ωB97M-V": 26.7, "PBE0-D3(BJ)": 23.1, "r²SCAN-D4": 17.9, "LC-ωPBE-D3(BJ)": 30.7, "CCSD(T)": 30.8, "ωB97M-V in C-PCM": 24.0}, "energy_without_thermal_terms_by_ωB97M-V_kJ_per_mol": -44.5, "centre": "Si2", "centre's_charge": 0.69, "centre's_neighbours": [{"atoms": "Si2–H5", "group": "H, which leaves", "length_ang": 1.488, "bond_order": 0.92, "charge": -0.14}, {"atoms": "Si2–O1", "group": "OH", "length_ang": 1.667, "bond_order": 0.75, "charge": -0.9, "hydrogen_bonds_accepted": 1, "angle_from_the_leaving_atom": 106}, {"atoms": "Si2–Si3", "group": "SiH₃", "length_ang": 2.354, "bond_order": 0.96, "charge": 0.35, "angle_from_the_leaving_atom": 109}, {"atoms": "Si2–Si4", "group": "SiH₃", "length_ang": 2.355, "bond_order": 0.96, "charge": 0.33, "angle_from_the_leaving_atom": 108}]}, {"point": "saddle 1", "what": "Between the two ends of its descents, Si2–F6 forms.", "unstable_mode_per_cm": "85i", "that_mode_mostly_changes": ["Si2–F6"], "free_energy_at_25_C_kJ_per_mol": {"ωB97M-V": 60.5, "PBE0-D3(BJ)": 64.4, "r²SCAN-D4": 53.8, "LC-ωPBE-D3(BJ)": 69.5, "CCSD(T)": 71.0, "ωB97M-V in C-PCM": 58.6}, "energy_without_thermal_terms_by_ωB97M-V_kJ_per_mol": -17.7, "centre": "Si2", "centre's_charge": 0.73, "centre's_neighbours": [{"atoms": "Si2–H5", "group": "H, which leaves", "length_ang": 1.522, "bond_order": 0.84, "charge": -0.24}, {"atoms": "Si2–O1", "group": "OH", "length_ang": 1.708, "bond_order": 0.69, "charge": -0.87, "hydrogen_bonds_accepted": 1, "angle_from_the_leaving_atom": 97}, {"atoms": "Si2–Si3", "group": "SiH₃", "length_ang": 2.346, "bond_order": 0.96, "charge": 0.36, "angle_from_the_leaving_atom": 102}, {"atoms": "Si2–Si4", "group": "SiH₃", "length_ang": 2.346, "bond_order": 0.95, "charge": 0.36, "angle_from_the_leaving_atom": 102}, {"atoms": "Si2–F6", "group": "F", "length_ang": 2.167, "bond_order": 0.18, "charge": -0.66, "hydrogen_bonds_accepted": 2, "angle_from_the_leaving_atom": 178}]}, {"point": "intermediate 1", "what": "an adduct", "molecules": "Si₃H₈OF⁻ + HF + 3 H₂O", "free_energy_at_25_C_kJ_per_mol": {"ωB97M-V": 41.7, "PBE0-D3(BJ)": 47.8, "r²SCAN-D4": 41.6, "LC-ωPBE-D3(BJ)": 47.5, "CCSD(T)": 54.1, "ωB97M-V in C-PCM": 33.4}, "energy_without_thermal_terms_by_ωB97M-V_kJ_per_mol": -30.4, "centre": "Si2", "centre's_charge": 0.73, "centre's_neighbours": [{"atoms": "Si2–H5", "group": "H, which leaves", "length_ang": 1.485, "bond_order": 0.91, "charge": -0.17}, {"atoms": "Si2–O1", "group": "OH", "length_ang": 1.834, "bond_order": 0.49, "charge": -0.85, "hydrogen_bonds_accepted": 1, "angle_from_the_leaving_atom": 91}, {"atoms": "Si2–Si3", "group": "SiH₃", "length_ang": 2.354, "bond_order": 0.95, "charge": 0.32, "angle_from_the_leaving_atom": 121}, {"atoms": "Si2–Si4", "group": "SiH₃", "length_ang": 2.347, "bond_order": 0.96, "charge": 0.36, "angle_from_the_leaving_atom": 120}, {"atoms": "Si2–F6", "group": "F", "length_ang": 1.897, "bond_order": 0.33, "charge": -0.66, "hydrogen_bonds_accepted": 1, "angle_from_the_leaving_atom": 86}]}, {"point": "saddle 2", "what": "Between the two ends of its descents, Si2–H5 breaks and H18 moves from F7 to H5.", "unstable_mode_per_cm": "379i", "that_mode_mostly_changes": ["Si2–H5", "H5–H18"], "free_energy_at_25_C_kJ_per_mol": {"ωB97M-V": 58.5, "PBE0-D3(BJ)": 54.9, "r²SCAN-D4": 44.9, "LC-ωPBE-D3(BJ)": 66.4, "CCSD(T)": 67.5, "ωB97M-V in C-PCM": 56.1}, "energy_without_thermal_terms_by_ωB97M-V_kJ_per_mol": -2.0, "centre": "Si2", "centre's_charge": 0.98, "centre's_neighbours": [{"atoms": "Si2–H5", "group": "H, which leaves", "length_ang": 1.76, "bond_order": 0.42, "charge": -0.32}, {"atoms": "Si2–O1", "group": "OH", "length_ang": 1.699, "bond_order": 0.68, "charge": -0.87, "hydrogen_bonds_accepted": 1, "angle_from_the_leaving_atom": 90}, {"atoms": "Si2–Si3", "group": "SiH₃", "length_ang": 2.343, "bond_order": 0.93, "charge": 0.33, "angle_from_the_leaving_atom": 81}, {"atoms": "Si2–Si4", "group": "SiH₃", "length_ang": 2.343, "bond_order": 0.93, "charge": 0.32, "angle_from_the_leaving_atom": 81}, {"atoms": "Si2–F6", "group": "F", "length_ang": 1.712, "bond_order": 0.46, "charge": -0.65, "hydrogen_bonds_accepted": 0, "angle_from_the_leaving_atom": 179}], "other_changing_bonds": [{"atoms": "H5–H18", "length_ang": 1.109, "bond_order": 0.29}, {"atoms": "F7–H18", "length_ang": 1.061, "bond_order": 0.5}]}, {"point": "the products' complex", "molecules": "Si₃H₇OF + F⁻ + H₂ + 3 H₂O", "free_energy_at_25_C_kJ_per_mol": {"ωB97M-V": -50.2, "PBE0-D3(BJ)": -41.3, "r²SCAN-D4": -58.4, "LC-ωPBE-D3(BJ)": -40.1, "CCSD(T)": -47.1, "ωB97M-V in C-PCM": -53.5}, "energy_without_thermal_terms_by_ωB97M-V_kJ_per_mol": -98.4, "centre": "Si2", "centre's_charge": 1.11, "centre's_neighbours": [{"atoms": "Si2–H5", "group": "H₂, which leaves", "length_ang": 3.969, "bond_order": 0, "charge": 0.0}, {"atoms": "Si2–O1", "group": "OH", "length_ang": 1.623, "bond_order": 0.86, "charge": -0.94, "hydrogen_bonds_accepted": 0}, {"atoms": "Si2–Si3", "group": "SiH₃", "length_ang": 2.354, "bond_order": 0.94, "charge": 0.35}, {"atoms": "Si2–Si4", "group": "SiH₃", "length_ang": 2.359, "bond_order": 0.92, "charge": 0.32}, {"atoms": "Si2–F6", "group": "F", "length_ang": 1.655, "bond_order": 0.57, "charge": -0.59, "hydrogen_bonds_accepted": 1}]}], "barrier": {"at_25_C_kJ_per_mol": {"ωB97M-V": 60.5, "PBE0-D3(BJ)": 64.4, "r²SCAN-D4": 53.8, "LC-ωPBE-D3(BJ)": 69.5, "CCSD(T)": 71.0, "ωB97M-V in C-PCM": 58.6}, "range_over_the_methods_kJ_per_mol": 17.2, "that_range_as_percent_of_ωB97M-V's_barrier": 28, "by_ωB97M-V_it_runs": "from the separate reactants to saddle 1", "its_parts_by_ωB97M-V_kJ_per_mol": {"energy_in_a_vacuum": -60.9, "the_continuum": 43.2, "zero_point_energy": 14.3, "thermal_enthalpy": -7.5, "minus_T_times_entropy": 71.3}, "the_same_rise_by_the_structures'_B3LYP-D4_kJ_per_mol": 70.4}, "rates": [{"celsius": 25, "barrier_by_ωB97M-V_kJ_per_mol": 60.5, "log10_of_the_rate_per_second_with_1_mol_per_L_of_etchant": {"ωB97M-V": 2.2, "PBE0-D3(BJ)": 1.5, "r²SCAN-D4": 3.4, "LC-ωPBE-D3(BJ)": 0.6, "CCSD(T)": 0.3, "ωB97M-V in C-PCM": 2.5}, "log10_of_the_dilute_rate_constant_from_the_separate_reactants_by_ωB97M-V_L_per_mol_s": 2.2}, {"celsius": 80, "barrier_by_ωB97M-V_kJ_per_mol": 73.0, "log10_of_the_rate_per_second_with_1_mol_per_L_of_etchant": {"ωB97M-V": 2.1, "PBE0-D3(BJ)": 1.5, "r²SCAN-D4": 3.1, "LC-ωPBE-D3(BJ)": 0.7, "CCSD(T)": 0.5, "ωB97M-V in C-PCM": 2.4}}], "net_reaction": {"about": "That bond's reaction with the neutral reagent, between separate molecules in the continuum with no explicit water, each at 1 mol/L but for water, which is pure. Against eight measured equilibria, ωB97M-V's net reactions are 28 kJ/mol (109%) too favourable for the four in which HF replaces a borate's OH, and 6 (47%) off on average for the rest. Against the NBS tables (Wagman et al., J. Phys. Chem. Ref. Data 11, Suppl. 2, 1982), ωB97M-V in SMD hydrates a lone HF 14 kJ/mol (43%) too weakly, and a water 4 kJ/mol (16%) too strongly, which by itself makes the side with HF too high.", "smiles": "F + O[SiH]([SiH3])[SiH3] >> O[Si](F)([SiH3])[SiH3] + [H][H]", "free_energy_at_25_C_kJ_per_mol": {"ωB97M-V": -107.1, "PBE0-D3(BJ)": -96.2, "r²SCAN-D4": -111.8, "LC-ωPBE-D3(BJ)": -101.3, "CCSD(T)": -104.6, "ωB97M-V in C-PCM": -111.8}, "energy_without_thermal_terms_by_ωB97M-V_kJ_per_mol": -104.1}, "starts_in_the_search": 9900, "series": ["Si–H, with OH or SiH₃ on the centre, in which what changes is the number of SiH₃ groups on the centre", "M(OH)–H with two M′H₃ groups, in which what changes is the elements M and M′", "Si(SiH₃)(OH)R–H, in which what changes is the group R on the centre", "Si(SiH₃)₂(OH)–H with each etchant"], "structures_ang": {"the separate cluster": ["O -0.884 -1.201 -1.616", "Si -0.354 0.138 -0.758", "Si -1.498 0.364 1.288", "Si 1.972 0.069 -0.392", "H -0.777 -2.074 -1.207", "H -0.682 1.289 -1.640", "H -1.045 1.600 1.982", "H -2.969 0.446 1.080", "H -1.213 -0.800 2.169", "H 2.719 -0.046 -1.674", "H 2.406 1.311 0.303", "H 2.326 -1.096 0.463"], "the reactants' complex": ["O -0.338 -1.489 -0.139", "Si 0.355 -1.118 -1.610", "Si -1.265 -0.401 -3.161", "Si 2.038 0.516 -1.398", "H 0.984 -2.375 -2.099", "F -1.184 2.142 0.924", "F -2.205 0.085 0.724", "O 1.143 1.665 2.259", "O 1.059 -1.118 2.288", "O -1.638 -0.961 3.219", "H -1.078 -0.900 0.180", "H -0.622 -0.175 -4.484", "H -2.347 -1.409 -3.325", "H -1.881 0.878 -2.716", "H 2.736 0.677 -2.704", "H 3.044 0.131 -0.372", "H 1.460 1.831 -1.016", "H -1.669 1.202 0.822", "H 1.871 2.065 1.762", "H 0.332 1.894 1.753", "H 0.678 -1.332 1.409", "H 1.168 -0.139 2.267", "H -0.678 -1.078 3.047", "H -1.963 -0.589 2.373"], "saddle 1": ["O -1.028 1.127 -0.854", "Si 0.066 0.169 -1.750", "Si -0.259 -2.152 -1.656", "Si 2.288 0.903 -1.917", "H -0.482 0.511 -3.129", "F 0.807 -0.246 0.244", "F 0.004 0.332 3.999", "O 1.433 1.738 1.952", "O -2.820 0.023 0.915", "O -0.685 -1.053 2.182", "H -1.581 1.672 -1.434", "H -1.250 -2.504 -0.601", "H 1.002 -2.880 -1.344", "H -0.775 -2.718 -2.937", "H 3.258 -0.173 -1.572", "H 2.542 2.046 -0.995", "H 2.644 1.373 -3.289", "H -0.320 -0.289 3.214", "H 1.231 1.050 1.275", "H 1.006 1.394 2.758", "H -2.207 0.456 0.271", "H -3.246 0.755 1.387", "H -0.067 -0.813 1.430", "H -1.561 -0.722 1.850"], "intermediate 1": ["O -0.379 1.921 -0.200", "Si -0.408 0.366 0.774", "Si 1.814 -0.266 0.321", "Si -0.865 1.420 2.821", "H -1.527 -0.167 -0.043", "F -0.504 -1.260 1.748", "F 1.159 3.654 0.317", "O -0.411 -1.842 -2.532", "O -0.140 0.892 -2.767", "O -0.893 -3.126 -0.124", "H -0.301 1.695 -1.157", "H 2.530 0.646 -0.618", "H 2.610 -0.286 1.583", "H 1.912 -1.639 -0.251", "H 0.174 1.076 3.833", "H -0.932 2.908 2.752", "H -2.168 0.952 3.377", "H 0.477 2.875 0.082", "H -1.118 -2.156 -3.116", "H -0.586 -2.279 -1.662", "H -0.236 -0.087 -2.664", "H 0.764 1.019 -3.092", "H -0.230 -3.822 -0.002", "H -0.741 -2.495 0.620"], "saddle 2": ["O -0.408 1.034 -0.960", "Si 0.586 -0.310 -1.265", "Si 2.499 -0.025 -2.587", "Si 0.474 -2.155 0.176", "H 1.710 0.240 -0.027", "F -0.499 -0.860 -2.470", "F 1.482 1.940 1.300", "O -0.763 1.966 3.010", "O -3.007 0.461 -0.314", "O -2.514 -0.102 2.322", "H -0.093 1.646 -0.279", "H 2.387 -0.463 -4.010", "H 2.903 1.411 -2.602", "H 3.622 -0.789 -1.972", "H -0.065 -1.747 1.505", "H 1.856 -2.665 0.406", "H -0.352 -3.305 -0.295", "H 1.624 1.097 0.671", "H -1.358 1.226 2.749", "H -0.001 1.908 2.404", "H -2.092 0.675 -0.620", "H -3.278 -0.301 -0.849", "H -1.994 -0.920 2.343", "H -2.721 0.039 1.364"], "the products' complex": ["O 0.046 0.004 1.452", "Si 0.700 -1.078 0.434", "Si 0.696 -3.179 1.494", "Si 2.782 -0.401 -0.446", "H -3.201 -1.677 0.852", "F -0.287 -1.238 -0.885", "F -0.070 2.426 0.989", "O -2.676 2.187 0.358", "O -1.779 0.974 -2.093", "O 0.264 2.750 -1.568", "H -2.948 -0.960 0.873", "H 1.138 -4.234 0.545", "H -0.669 -3.511 1.983", "H 1.631 -3.157 2.650", "H 2.674 0.905 -1.149", "H 3.767 -0.267 0.660", "H 3.284 -1.419 -1.407", "H -1.750 2.331 0.668", "H 0.030 1.015 1.256", "H -2.544 1.733 -0.500", "H -1.422 0.129 -1.773", "H -1.016 1.598 -2.007", "H 1.142 2.420 -1.808", "H 0.208 2.648 -0.577"]}, "run_times": ["search by a learned potential (OrbMol-v2) plus a model of solvation (24 atoms): 630 s on 32 vCPUs (AMD EPYC).", "convergence of saddles, with the descents to their ends, by B3LYP-D4 in C-PCM water, in PySCF, 2 runs (24 atoms): 487 to 1,877 s each on 8 vCPUs (AMD EPYC).", "relaxation of the lowest candidates by B3LYP-D4 in C-PCM water, in PySCF, 3 runs (24 atoms): 275 to 454 s each on 8 vCPUs (AMD EPYC).", "vibrations by B3LYP-D4 in C-PCM water, in PySCF, 5 runs (24 atoms): 454 to 578 s each on 16 vCPUs (AMD EPYC).", "search by a learned potential (OrbMol-v2) plus a model of solvation, 3 runs (12 atoms): 17 to 333 s each on 16 vCPUs (AMD EPYC, Intel Xeon).", "relaxation of the lowest candidates by B3LYP-D4 in C-PCM water, in PySCF, 5 runs (2 to 12 atoms): 12 to 141 s each on 4 vCPUs (AMD EPYC).", "vibrations by B3LYP-D4 in C-PCM water, in PySCF, 5 runs (2 to 12 atoms): 4 to 212 s each on 4 vCPUs (AMD EPYC).", "search by a learned potential (OrbMol-v2) plus a model of solvation, 2 runs (2 atoms): 11 to 13 s each on 4 vCPUs (AMD EPYC).", "def2-TZVPD single points in PySCF, in four functionals in SMD water, and in ωB97M-V also in C-PCM and a vacuum, 10 runs (2 to 24 atoms): 5 to 716 s each on 4 vCPUs (AMD EPYC, Intel Xeon)."]}